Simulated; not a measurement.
{"material": "amorphous SiO₂/largely crystalline HfO₂ with an oxide layer of 75% Nd and 25% Dy", "family": "dipole layers between amorphous silica and largely crystalline hafnia", "design": {"dopant": "Dy", "codopant": "Nd", "share": 75}, "added_cations_1e14_per_cm2": {"Dy": 1.81, "Nd": 5.44}, "method": "Learned potentials made this structure. NEP89 quenched the two films, and PET-MAD relaxed them, and then, with every mass set to 25 u, melted the middle of the stack at 5000 K, held it at 3200 K for 4.5 ps, cooled it to 1400 K in 9 ps and then to 100 K, and relaxed it. r²SCAN in our DFT code at 500 eV (PAW, Γ point, dipole correction) then relaxed it for up to 12 steps, towards 0.12 eV/Å. Atoms tagged 0 stayed where the potentials put them, and those tagged 2 moved as one body. The undoped stacks' and crystalline oxides' values were calculated beforehand in our DFT code, with the same PAW files. A threshold shift is the vacuum step of a blank, which is the same stack with a layer of HfO₂, less this stack's. The learned potential is poor for open 4f shells, so it melted Y in place of Dy, and only the DFT relaxation tells the two apart. There Dy is trivalent, with its 4f electrons held in the core, so their levels are left out of the gap. The learned potential is poor for open 4f shells, so it melted La in place of Nd, and only the DFT relaxation tells the two apart. There Nd is trivalent, with its 4f electrons held in the core, so their levels are left out of the gap.", "check_against_measurements": "This method missed its check: for six elements, differences between mean shifts were 0.32 V off, where 0.25 was allowed and predicting no change gives 0.44. That supports a large change's direction, and not its size. The other quantities are unchecked. Measured with Dy alone, in other stacks: about −0.25 V from a 1 nm cap, of which an unknown share reached the interface (Van Elshocht et al., Journal of Vacuum Science and Technology B 27, 209, 2009). No measured shift was compared for Nd.", "limits": "There is no silicon channel, gate metal or fixed charge, and the layer was put at the interface by hand. The potentials have no explicit long-range electrostatics. PET-MAD's energies favour large dipoles more than r²SCAN's do, so it probably exaggerates differences between layers. The slab's free faces can set its gap. The melt's height is fixed by an assumed volume for each oxide, which the added thickness mostly repeats.", "note": "This is one small glass. Its step scatters from glass to glass by 0.6 to 1.2 V, depending on the layer, so only the mean of many is a prediction. A state's shares are as our DFT code divides it among the atoms, and another division would give other shares.", "caution": "Some of these results are doubtful; see the notes after them.", "zero_of_the_shifts": "The blank only adds HfO₂ to HfO₂, which should shift nothing, yet its vacuum step lies 0.26 ± 0.05 V from that of the stack with no layer, for an unknown cause. So the zero of these shifts is unsure by about that much, and those from the blank were mostly more negative than the measured ones.", "threshold_shift_of_all_cells_V": {"mean": -0.584, "standard_error": 0.072, "cells": 128, "mean_from_the_stack_with_no_layer": -0.319}, "r2SCAN": {"vacuum_step_hafnia_less_silica_eV": -0.824, "slab_gap_eV": 4.216, "highest_filled_state_shares": {"O": 0.95, "Si": 0.03, "Hf": 0.0, "Nd": 0.01, "Dy": 0.0}, "lowest_empty_state_shares": {"O": 0.4, "Si": 0.0, "Hf": 0.6, "Nd": 0.0, "Dy": 0.0}, "threshold_shift_V": -0.794, "largest_force_left_eV_per_angstrom": 1.007, "dopants": {"Dy": {"effective_coordination_number": 6.22, "oxygen_bond_angstrom": 2.276, "share_of_its_oxygens_on_Si": 0.5, "share_of_its_oxygens_on_Hf": 0.64}, "Nd": {"effective_coordination_number": 5.61, "oxygen_bond_angstrom": 2.414, "share_of_its_oxygens_on_Si": 0.57, "share_of_its_oxygens_on_Hf": 0.5}}, "Si_O_Si_bridges": 39, "oxygens_on_one_Si": 18, "O_O_bonds": 0}, "structure_from_the_learned_potentials": {"cell_angstrom": [10.5, 10.5, 30.0], "elements": "O O O O O O Si Si O Si Si O Si Si O O O Si O O O O O Si O Si O O O O O O Si O O Si Si Si O Si O O O O Si O O O Si O O Si Si Si O Si O O O Si O Si O O O Si O O O Si O O O Hf O Hf O O Hf O O O O O Hf Hf O O O O O O Hf O Hf O O O O Hf O O O O O O Hf Hf Hf Hf O O Hf O O O Hf Hf O O O Hf O O O Hf Hf Hf O Hf O O O Hf Hf O O Hf O O O O O Hf Nd Nd O O O O Dy O O Nd O Dy O O O Nd O O Nd Nd", "tags": "01001011010111000000111110000110010111011001010100001110001000111111111121122112221212221211211211112221111212112222212221212222212112111211211111111111111111111111", "positions_angstrom": [[6.141, 8.973, 7.662], [9.632, 4.439, 11.16], [9.391, 1.949, 9.422], [10.166, 5.298, 6.616], [0.918, 7.862, 10.322], [6.963, 2.756, 8.775], [8.295, 3.189, 9.635], [3.661, 3.956, 19.508], [1.742, 6.793, 5.844], [4.84, 8.926, 10.769], [8.683, 5.002, 7.222], [6.562, 1.008, 12.556], [8.418, 5.534, 11.586], [4.571, 7.173, 15.536], [5.403, 3.307, 6.817], [3.148, 7.397, 8.021], [1.824, 9.548, 8.345], [3.17, 6.574, 6.616], [3.683, 3.306, 8.795], [4.172, 9.455, 9.412], [4.103, 9.84, 11.937], [8.055, 5.322, 13.129], [9.151, 6.975, 11.348], [3.35, 3.445, 10.362], [4.845, 7.262, 10.737], [0.199, 6.823, 6.367], [8.494, 9.266, 6.938], [4.538, 7.1, 5.888], [6.724, 8.22, 5.367], [3.725, 2.086, 11.149], [0.83, 3.404, 13.035], [7.877, 6.436, 7.001], [0.592, 8.653, 8.932], [1.821, 3.908, 10.643], [10.077, 9.801, 9.416], [9.03, 0.396, 9.866], [0.233, 7.325, 11.712], [2.631, 9.462, 16.045], [7.638, 0.006, 9.177], [7.217, 10.097, 12.051], [4.762, 7.845, 18.579], [3.407, 5.007, 6.868], [8.854, 4.558, 8.796], [1.012, 5.93, 12.104], [5.357, 8.448, 6.306], [2.825, 3.842, 18.148], [4.016, 9.436, 6.648], [1.704, 0.54, 11.932], [8.147, 7.855, 6.156], [7.968, 3.675, 6.537], [6.979, 1.038, 6.829], [7.304, 10.127, 7.65], [3.251, 0.804, 12.134], [5.405, 5.769, 10.296], [8.489, 2.462, 13.639], [4.506, 4.257, 7.784], [0.11, 7.644, 7.769], [5.345, 5.358, 8.697], [6.964, 5.649, 10.771], [3.329, 9.028, 8.096], [9.567, 7.525, 5.388], [6.842, 2.643, 7.165], [7.601, 3.024, 11.137], [6.998, 9.118, 13.308], [3.654, 8.509, 15.147], [7.191, 2.572, 12.684], [4.358, 4.656, 10.992], [1.325, 9.821, 15.18], [6.391, 9.334, 10.89], [0.688, 4.359, 11.766], [0.216, 8.269, 13.004], [6.612, 2.21, 19.734], [10.366, 3.571, 24.631], [10.36, 8.189, 15.039], [9.835, 9.158, 16.947], [10.365, 10.261, 23.106], [5.115, 9.143, 22.818], [1.556, 0.562, 18.714], [3.35, 9.087, 19.22], [5.114, 6.421, 22.619], [5.116, 3.892, 22.809], [6.863, 3.572, 24.628], [5.152, 4.504, 19.092], [8.615, 9.146, 22.813], [5.175, 1.034, 20.47], [6.865, 5.01, 23.099], [10.367, 6.377, 24.571], [10.363, 1.128, 24.583], [4.916, 10.414, 18.887], [1.614, 9.142, 22.814], [8.606, 5.536, 18.857], [3.671, 2.481, 20.226], [1.614, 7.669, 24.203], [6.847, 7.763, 20.227], [1.698, 1.381, 20.517], [8.616, 3.896, 22.817], [0.28, 4.169, 17.127], [3.845, 6.248, 16.603], [10.148, 1.84, 15.812], [8.884, 0.369, 16.32], [5.122, 1.17, 22.622], [8.615, 6.424, 22.616], [3.362, 8.817, 24.633], [6.919, 0.026, 20.989], [3.198, 5.053, 20.704], [1.375, 8.572, 19.92], [7.183, 3.99, 18.908], [1.615, 2.422, 24.208], [8.456, 6.678, 20.531], [5.114, 7.67, 24.206], [6.995, 5.152, 20.94], [8.843, 0.38, 18.581], [10.367, 5.008, 23.1], [3.365, 6.375, 24.575], [1.619, 6.419, 22.617], [10.363, 8.819, 24.63], [3.365, 10.256, 23.105], [2.036, 5.456, 16.781], [6.864, 6.378, 24.574], [6.865, 8.82, 24.631], [8.616, 1.176, 22.622], [0.003, 9.528, 18.826], [1.617, 3.889, 22.813], [1.347, 5.978, 18.724], [3.366, 3.569, 24.63], [3.366, 5.007, 23.1], [8.614, 7.674, 24.201], [5.116, 2.424, 24.204], [3.367, 1.127, 24.574], [8.478, 1.247, 20.366], [1.611, 1.169, 22.625], [3.444, 7.711, 20.767], [5.995, 7.91, 15.916], [6.865, 10.262, 23.107], [10.405, 4.445, 19.09], [10.355, 0.326, 20.823], [0.998, 3.1, 20.057], [8.615, 2.423, 24.208], [9.196, 9.984, 14.596], [10.389, 5.601, 20.93], [6.869, 1.129, 24.582], [6.921, 0.212, 16.374], [7.591, 3.725, 17.014], [1.706, 6.723, 20.542], [0.042, 0.999, 13.377], [1.883, 2.086, 16.734], [9.295, 8.223, 19.608], [2.574, 3.931, 15.484], [5.975, 3.36, 13.378], [3.5, 0.333, 16.256], [7.104, 7.095, 14.094], [8.864, 6.862, 15.234], [8.92, 3.091, 19.683], [9.069, 4.183, 15.356], [4.944, 6.278, 14.213], [5.156, 6.474, 20.32], [1.111, 6.742, 15.63], [8.711, 0.103, 11.479], [3.682, 1.378, 13.601], [6.705, 8.929, 18.192], [3.325, 0.008, 20.956], [2.263, 8.809, 17.482], [3.87, 4.019, 13.628], [5.349, 10.496, 14.727]]}, "structure_after_r2SCAN": {"cell_angstrom": [10.5, 10.5, 30.0], "elements": "O O O O O O Si Si O Si Si O Si Si O O O Si O O O O O Si O Si O O O O O O Si O O Si Si Si O Si O O O O Si O O O Si O O Si Si Si O Si O O O Si O Si O O O Si O O O Si O O O Hf O Hf O O Hf O O O O O Hf Hf O O O O O O Hf O Hf O O O O Hf O O O O O O Hf Hf Hf Hf O O Hf O O O Hf Hf O O O Hf O O O Hf Hf Hf O Hf O O O Hf Hf O O Hf O O O O O Hf Nd Nd O O O O Dy O O Nd O Dy O O O Nd O O Nd Nd", "tags": "01001011010111000000111110000110010111011001010100001110001000111111111121122112221212221211211211112221111212112222212221212222212112111211211111111111111111111111", "positions_angstrom": [[6.141, 8.973, 7.662], [9.806, 4.624, 11.072], [9.391, 1.949, 9.422], [10.166, 5.298, 6.616], [0.914, 7.765, 10.242], [6.963, 2.756, 8.775], [8.308, 3.205, 9.582], [4.336, 3.931, 19.048], [1.742, 6.793, 5.844], [4.864, 8.884, 10.758], [8.683, 5.002, 7.222], [6.534, 1.177, 12.068], [8.51, 5.544, 11.604], [5.471, 7.368, 15.251], [5.403, 3.307, 6.817], [3.148, 7.397, 8.021], [1.824, 9.548, 8.345], [3.17, 6.574, 6.616], [3.683, 3.306, 8.795], [4.172, 9.455, 9.412], [4.175, 9.804, 11.909], [8.163, 5.28, 13.146], [9.24, 7.058, 11.658], [3.495, 3.371, 10.421], [4.813, 7.221, 10.672], [0.199, 6.823, 6.367], [8.494, 9.266, 6.938], [4.538, 7.1, 5.888], [6.724, 8.22, 5.367], [3.918, 1.946, 11.024], [0.63, 3.428, 13.038], [7.877, 6.436, 7.001], [0.592, 8.653, 8.932], [1.992, 3.872, 10.786], [10.077, 9.801, 9.416], [9.044, 0.398, 9.836], [0.408, 7.333, 11.726], [3.36, 9.618, 15.873], [7.638, 0.006, 9.177], [7.197, 10.206, 11.916], [5.408, 7.717, 18.15], [3.407, 5.007, 6.868], [8.854, 4.558, 8.796], [1.183, 5.952, 12.144], [5.357, 8.448, 6.306], [3.497, 3.802, 17.678], [4.016, 9.436, 6.648], [1.811, 0.585, 11.764], [8.147, 7.855, 6.156], [7.968, 3.675, 6.537], [6.979, 1.038, 6.829], [7.304, 10.127, 7.65], [3.349, 0.782, 12.097], [5.497, 5.782, 10.279], [8.62, 2.247, 13.417], [4.506, 4.257, 7.784], [0.11, 7.644, 7.769], [5.345, 5.358, 8.697], [7.073, 5.79, 10.753], [3.329, 9.028, 8.096], [9.567, 7.525, 5.388], [6.842, 2.643, 7.165], [7.702, 3.305, 11.111], [7.125, 9.572, 13.372], [4.58, 8.756, 15.17], [7.324, 2.569, 12.549], [4.567, 4.584, 11.049], [2.021, 9.867, 15.008], [6.457, 9.182, 10.898], [0.8, 4.397, 11.788], [0.654, 8.413, 12.851], [7.336, 2.24, 19.445], [11.086, 3.582, 24.229], [11.136, 8.189, 14.922], [10.482, 9.069, 16.731], [11.084, 10.272, 22.704], [5.834, 9.154, 22.417], [1.978, 0.791, 18.218], [4.134, 9.015, 18.939], [5.834, 6.432, 22.218], [5.835, 3.902, 22.408], [7.582, 3.583, 24.227], [5.839, 4.471, 18.66], [9.334, 9.157, 22.411], [5.888, 1.043, 20.094], [7.584, 5.021, 22.698], [11.087, 6.388, 24.169], [11.082, 1.139, 24.181], [5.697, 10.314, 18.582], [2.333, 9.152, 22.412], [9.332, 5.486, 18.455], [4.367, 2.455, 19.76], [2.333, 7.68, 23.801], [7.58, 7.71, 19.796], [2.392, 1.421, 20.057], [9.335, 3.907, 22.415], [0.957, 4.2, 16.669], [4.693, 6.027, 15.833], [10.601, 1.758, 15.401], [9.43, 0.3, 16.14], [5.842, 1.181, 22.22], [9.334, 6.434, 22.215], [4.081, 8.828, 24.231], [7.621, 0.019, 20.614], [3.885, 5.032, 20.243], [2.165, 8.628, 19.631], [7.882, 3.965, 18.511], [2.334, 2.433, 23.806], [9.19, 6.637, 20.135], [5.834, 7.681, 23.804], [7.706, 5.116, 20.553], [9.43, 0.233, 18.295], [11.086, 5.019, 22.698], [4.085, 6.385, 24.173], [2.339, 6.429, 22.215], [11.082, 8.829, 24.228], [4.084, 10.266, 22.703], [2.756, 5.464, 16.411], [7.583, 6.389, 24.172], [7.584, 8.83, 24.23], [9.335, 1.187, 22.22], [0.763, 9.538, 18.538], [2.336, 3.9, 22.411], [2.059, 5.993, 18.317], [4.085, 3.58, 24.228], [4.085, 5.018, 22.698], [9.333, 7.684, 23.8], [5.836, 2.435, 23.802], [4.087, 1.138, 24.172], [9.174, 1.235, 20.012], [2.33, 1.18, 22.223], [4.18, 7.637, 20.435], [6.942, 7.733, 15.821], [7.584, 10.272, 22.705], [11.123, 4.403, 18.677], [11.065, 0.329, 20.451], [1.722, 3.181, 19.785], [9.335, 2.434, 23.806], [9.613, 9.721, 14.466], [11.106, 5.552, 20.529], [7.589, 1.14, 24.18], [7.493, 0.258, 16.183], [8.131, 3.654, 16.629], [2.388, 6.722, 20.151], [0.115, 0.903, 13.119], [2.387, 2.122, 16.039], [10.181, 8.154, 19.418], [3.087, 4.044, 14.969], [6.172, 3.103, 13.551], [4.105, 0.546, 16.148], [8.062, 7.544, 13.874], [9.752, 6.715, 14.923], [9.669, 2.998, 19.139], [9.59, 4.18, 14.971], [5.849, 6.869, 13.71], [5.884, 6.402, 19.919], [2.045, 6.876, 15.298], [8.761, 0.102, 11.432], [3.696, 1.312, 13.577], [7.36, 8.915, 17.864], [4.027, 0.024, 20.552], [2.944, 8.908, 17.271], [4.724, 4.834, 13.676], [5.83, 11.218, 14.583]]}, "notes_on_the_results": {"known_limit": "Where our DFT code holds a lanthanide's 4f shell in the core, it uses pslibrary's PAW files with an added f projector. That projector was set by agreement with VASP, so a repeat in VASP isn't wholly independent. "}, "run_times": ["melt and quench of 2 cells with the learned potential PET-MAD, 64 runs (164 atoms): 2,217 to 6,336 s each on 4 vCPUs (AMD EPYC, Intel Xeon).", "r²SCAN relaxation in our DFT code, 128 runs (164 atoms): 153 to 1,060 s each on 16 vCPUs (AMD EPYC, Intel Xeon).", "HSE06 single point in our DFT code, 4 runs (164 atoms): 430 to 1,171 s each on 16 vCPUs (AMD EPYC, Intel Xeon)."]}